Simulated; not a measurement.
{"material": "amorphous Si₄₂Mg₂₆Al₂₅Ta₇ oxide", "family": "silicate, aluminate and oxynitride glasses", "design": {"Al": 25, "Mg": 26, "Sr": 0, "La": 0, "Y": 0, "Sc": 0, "Ta": 7, "Ti": 0, "nitrogen": 0}, "nominal_atomic_percent": {"Si": 15.85, "Mg": 9.81, "Al": 9.43, "Ta": 2.64, "O": 62.26}, "method": "A learned potential (a NEP fitted to r²SCAN) cooled 16 melts of about 398 atoms from 3717 K at 7 K/ps in LAMMPS. Anions were kept from pairing in the melts, and any percentage of N in the name is of the anions. The densities and neighbours are the potential's, at 300 K, over the 16 that stayed amorphous. The mean coordination counts the anions around a cation, which lie within 2.4 Å of Al, 2.7 Å of Mg, 2.1 Å of Si and 2.6 Å of Ta. The neighbours are counted in the same way. The rest are means over small cells, which the potential quenched faster. r²SCAN in the DFT code relaxed the atoms without spin, in a cell whose volume the potential had set, and HSE06 was run on the result. A gap lies between a cell's highest filled and lowest empty levels at Γ, so tail and defect states count. The formation energy is from the elements' crystals and O₂ and N₂ molecules, with no correction. The quench is many orders of magnitude faster than any real melt's, and the glass has no hydrogen or pores, so a deposited film may be denser or lighter. This composition may crystallise or unmix when it is really melted.", "check_against_measurements": {"summary": "This method's density was compared with 56 measurements on bulk silicate, aluminate and oxynitride glasses, of which 23 were new after the potential's last refit. It was 4% low on average and 11% low at worst, in the only glass with Ta, and a change between two glasses was off by 3.7% (root mean square). Only one glass had Ti, and every one with nitrogen also had Mg, Sr, Sc, Y or La. The number density is the same quantity over the known mean mass, so it has the same errors. No deposited film was compared, and nor was any gap, formation energy or coordination number.", "properties": {"density": {"bar": "met", "least_change_taken_as_resolved": "8%"}, "number density": {"bar": "met", "least_change_taken_as_resolved": "8%"}}}, "density_g_per_cm3": {"mean": 3.047, "standard_error": 0.012}, "atoms_per_nm3": {"mean": 76.084, "standard_error": 0.258}, "mean_coordination": {"mean": 4.386, "standard_error": 0.01}, "formation_energy_ev_per_atom": {"mean": -2.977, "standard_error": 0.006}, "r2scan_gap_ev": {"mean": 4.265, "standard_error": 0.098}, "hse06_gap_ev": {"mean": 5.468, "standard_error": 0.104}, "each_glass_density_g_per_cm3": [3.052, 3.044, 3.068, 3.063, 3.083, 2.99, 2.954, 3.026, 3.093, 3.013, 3.109, 3.14, 3.031, 3.069, 3.042, 2.98], "neighbours": {"Al": {"O": {"number": 4.222, "distance_angstrom": 1.795}}, "Mg": {"O": {"number": 4.901, "distance_angstrom": 2.105}}, "Si": {"O": {"number": 4.004, "distance_angstrom": 1.632}}, "Ta": {"O": {"number": 5.363, "distance_angstrom": 1.978}}}, "small_cells": {"asked": 6, "relaxed": 6, "with_hse06": 6, "whose_relaxation_ended_early": 0, "with_crystalline_order": 0}, "run_times": ["a learned potential's quench at 7 K/ps in LAMMPS, 4 melts to a run, 4 runs (397 to 400 atoms): 2,793 to 4,945 s each on 4 vCPUs (AMD EPYC, Intel Xeon).", "a learned potential's quench of 6 small cells in LAMMPS (82 atoms): 318 s on 4 vCPUs (AMD EPYC).", "r²SCAN relaxation, 6 runs (80 to 82 atoms): 23 to 83 s each on 16 vCPUs (AMD EPYC, Intel Xeon).", "r²SCAN single point, 6 runs (80 to 82 atoms): 6 to 11 s each on 16 vCPUs (AMD EPYC, Intel Xeon).", "HSE06 single point, 6 runs (80 to 82 atoms): 13 to 26 s each on 16 vCPUs (AMD EPYC, Intel Xeon)."]}